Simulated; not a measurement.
{"film": "amorphous InGaZnO₄ (cooled at 270 K/ps)", "defect": "an oxygen vacancy", "method": "Plane-wave PAW DFT in VASP 6.6.1, with the potentials In_d, Ga_d_GW, Zn, O and H, at 450 eV, in a periodic amorphous cell of about 72 metal atoms, made self-consistent at the one k-point (¼, ¼, ¼). Each run begins with a rough one in PBEsol, which in a charged cell gives a BRMIX warning, as it starts from neutral atoms. Every run is a single point at a structure that r²SCAN relaxed in our DFT code, in a cell that a learned potential had quenched. A defect's structure is a minimum from a search about one site. It needn't be the lowest there, nor its charge the stable one. The cell has one defect for about 100 O, and a uniform background cancels any charge. Its O are matched to the perfect film's by the least movement, which also names any vacant site, and a distance from the defect is from the nearest of that site and its H. The O K edge is the absorption of X-rays by one O's 1s electron, in the dipole approximation, as the mean of three polarisations. The cell is made self-consistent, without spin, with a whole 1s electron or half of one taken from that O and from the cell, in the meta-GGA r²SCAN or LAK. With that density held, the empty levels are found at four special k-points. A line's energy is its level, plus the cost in total energy of the whole hole in the same functional, plus one constant for each method, which puts crystalline ZnO's highest peak at 537.6 eV, the median of seven published spectra, which span 1.1 eV. Lines are Gaussians, 1 eV wide at half height, and there are no vibrations or excitations of a second electron. Everything is for 528 to 548 eV. The edge is where the cross-section first reaches 0.25 Mb, the mean energy is weighted by it, and a peak is a maximum that stands out by 3% of the highest. An initial-state shift is the depth of r²SCAN's 1s level with no hole, less the mean in the perfect cell. For that, the levels of the half of the atoms that lie furthest from the defect are aligned with the perfect cell's. The O is the hydroxyl's, or at a vacancy the one within 4 Å whose level the vacancy changes most, up or down. It's compared with the O at the same site of the perfect film. A film's spectrum would be the mean over all its O. In, Ga and Zn count as bonded to O within 2.65, 2.35 and 2.5 Å, and to H within 2.45, 2.2 and 2.25, and H to O within 1.3.", "film's_making": "The film is modelled by 8 cubic, periodic and stoichiometric cells of 168 atoms, with no surface and no hydrogen of their own. A learned potential cooled each from a melt, at 270 K/ps from 1,900 to 700 K, at no pressure. r²SCAN relaxed the cells to zero pressure, though a cube keeps a shear stress of about 1 GPa, and aged them: it put a vacancy (neutral, and +2) or a proton at each O, or a hydride beside each metal atom, relaxed, undid that and relaxed again, and kept any form that was over 0.04 eV lower with no O–O or metal–metal bond. A wider search can still find lower ones. A sputtered or ALD film isn't made so, and its structure may differ.", "known_errors": "At three sites in r²SCAN with a whole hole, a 3×3×3 mesh in place of the four k-points changed the cross-section by 1% on average, and moved the edge and peaks by at most 0.1 eV, though a faint peak can come or go. No larger cell was tried, and no second code has repeated a spectrum.", "lab_check": "Six measured peaks of crystalline β-Ga₂O₃, In₂O₃ and Mg(OH)₂ were compared with our nearest ones. On the scale that we had fixed beforehand, from the highest peaks of ZnO and MgO, r²SCAN's with a whole hole were 1.0 eV off on average, or 30% of the peaks' spacing, which misses our bar of 15%. That matched different peaks of MgO, so after seeing the spectra we set the scale here on ZnO alone. On it the miss is 0.5 eV (15%) with a whole hole in either functional, which is no fresh test. Half a hole does as well on the oxides, but gives no separate first peak in the hydroxide. The heights weren't checked, and we found no measured spectrum of a film like these or of a defect.", "series": "O K edges: oxygen vacancies in amorphous InGaZnO₄ (cooled at 270 K/ps)", "cell": {"name": "cell 8, site 125", "atoms_with_no_defect": "In24 Ga24 Zn24 O96", "side_Å": 12.96, "film's_density_g/cm³": 5.75}, "charge": "0", "metals_about_the_vacant_site_in_the_perfect_film": "InZn3", "atoms_within_4_Å_of_the_defect_or_described_below,_by_their_numbers_in_this_cell,_xyz_in_Å": "the vacant site: 0.00 0.00 0.00; In 20: 0.71 -1.19 0.33; Zn 68: -0.07 1.20 1.24; Zn 52: -1.96 -0.74 -0.44; Zn 70: 1.64 1.07 -1.30; O 142: -0.83 -2.16 -1.06; O 160: 2.30 -0.73 -0.95; O 84: -0.23 2.05 -1.75; O 158: -1.44 0.65 2.74; O 163: 1.76 2.75 -0.40; O 164: -0.50 3.06 1.12; O 123: -2.98 0.67 -1.32; O 101: 1.70 -2.54 1.47; O 134: -3.11 -1.42 0.92; O 147: 1.12 1.72 3.00; Ga 45: 0.04 3.62 -0.59; Ga 37: -1.74 1.72 -2.77; Ga 27: -2.53 -0.90 2.56; O 72: 2.13 0.88 -3.17", "O": "atom 160", "is": "the most changed O within 4 Å", "neighbours_(and_how_many_O_each_metal_has)": "Ga at 1.82 Å (4 O), Zn at 1.95 Å (4 O), In at 2.09 Å (3 O)", "from_the_defect_Å": 2.6, "in_the_perfect_film": "Ga at 1.79 Å (4 O), Zn at 2.01 Å (5 O), In at 2.06 Å (6 O)", "moved_from_there_Å": 0.29, "initial-state_shift_in_r²SCAN_eV": 0.22, "of_which_the_change_from_the_perfect_film_eV": 0.5, "absorption_in_the_perfect_film": {"cross-section_in_Mb_at_every_0.5_eV_from_528_eV": {"r²SCAN, whole hole": "0.00 0.00 0.00 0.00 0.01 0.04 0.11 0.20 0.32 0.49 0.66 0.83 0.96 0.95 0.85 0.78 0.73 0.70 0.65 0.60 0.57 0.53 0.56 0.60 0.58 0.53 0.52 0.54 0.57 0.57 0.55 0.52 0.46 0.40 0.34 0.31 0.31 0.32 0.30 0.30 0.30", "r²SCAN, half a hole": "0.00 0.00 0.00 0.00 0.02 0.07 0.14 0.22 0.32 0.44 0.54 0.69 0.89 0.99 0.96 0.90 0.92 0.91 0.80 0.71 0.63 0.63 0.72 0.74 0.68 0.65 0.66 0.68 0.70 0.70 0.69 0.64 0.58 0.49 0.41 0.38 0.39 0.37 0.34 0.34 0.35", "LAK, whole hole": "0.00 0.00 0.00 0.00 0.01 0.05 0.12 0.20 0.34 0.52 0.67 0.83 0.95 0.92 0.84 0.76 0.71 0.68 0.65 0.59 0.54 0.50 0.53 0.56 0.54 0.51 0.50 0.53 0.56 0.54 0.52 0.50 0.45 0.39 0.34 0.32 0.31 0.31 0.29 0.29 0.30"}, "peaks_in_eV_(and_Mb)": {"r²SCAN, whole hole": "534.2 (0.97), 539.6 (0.60), 542.3 (0.57)", "r²SCAN, half a hole": "534.6 (0.99), 536.2 (0.93), 539.3 (0.74), 542.2 (0.70)", "LAK, whole hole": "534.1 (0.95), 539.6 (0.56), 542.0 (0.56)"}, "edge_eV": {"r²SCAN, whole hole": 531.73, "r²SCAN, half a hole": 531.68, "LAK, whole hole": 531.69}, "mean_energy_eV": {"r²SCAN, whole hole": 538.62, "r²SCAN, half a hole": 538.92, "LAK, whole hole": 538.57}}, "absorption_with_the_defect": {"cross-section_in_Mb_at_every_0.5_eV_from_528_eV": {"r²SCAN, whole hole": "0.00 0.00 0.00 0.00 0.00 0.01 0.04 0.14 0.30 0.45 0.66 0.88 1.00 1.02 1.05 0.99 0.91 0.83 0.71 0.59 0.48 0.42 0.40 0.42 0.43 0.41 0.42 0.43 0.42 0.40 0.41 0.41 0.40 0.41 0.42 0.43 0.43 0.45 0.45 0.41 0.37", "r²SCAN, half a hole": "0.00 0.00 0.00 0.00 0.01 0.03 0.11 0.23 0.30 0.39 0.51 0.63 0.82 1.06 1.20 1.24 1.23 1.08 0.92 0.77 0.64 0.56 0.55 0.54 0.52 0.53 0.53 0.50 0.47 0.48 0.48 0.47 0.46 0.46 0.48 0.50 0.53 0.53 0.50 0.44 0.40", "LAK, whole hole": "0.00 0.00 0.00 0.00 0.00 0.01 0.05 0.17 0.32 0.48 0.70 0.90 0.99 1.00 1.03 0.95 0.88 0.80 0.68 0.55 0.43 0.39 0.38 0.40 0.41 0.39 0.39 0.42 0.41 0.40 0.40 0.39 0.38 0.40 0.41 0.43 0.43 0.44 0.43 0.39 0.36"}, "peaks_in_eV_(and_Mb)": {"r²SCAN, whole hole": "535.0 (1.05), 546.7 (0.45)", "r²SCAN, half a hole": "535.7 (1.25), 546.3 (0.54)", "LAK, whole hole": "534.9 (1.03), 541.6 (0.42), 546.6 (0.45)"}, "edge_eV": {"r²SCAN, whole hole": 531.84, "r²SCAN, half a hole": 531.6, "LAK, whole hole": 531.76}, "mean_energy_eV": {"r²SCAN, whole hole": 538.66, "r²SCAN, half a hole": 538.86, "LAK, whole hole": 538.59}}, "change_from_the_perfect_film_eV": {"edge": {"r²SCAN, whole hole": 0.12, "r²SCAN, half a hole": -0.08, "LAK, whole hole": 0.06}, "mean energy": {"r²SCAN, whole hole": 0.04, "r²SCAN, half a hole": -0.06, "LAK, whole hole": 0.02}}, "run_times": ["r²SCAN ground state, with core levels and field gradients, in VASP, 2 runs (167 to 168 atoms): 703 to 765 s each on 16 vCPUs (AMD EPYC, Intel Xeon).", "r²SCAN single point with a core hole, and its absorption at that density, in VASP, 2 runs (167 to 168 atoms): 1,891 to 4,294 s each on 16 vCPUs (AMD EPYC).", "r²SCAN single point with half a core hole, and its absorption at that density, in VASP, 2 runs (167 to 168 atoms): 1,715 to 2,203 s each on 16 vCPUs (AMD EPYC).", "LAK single point with a core hole, and its absorption at that density, in VASP, 2 runs (167 to 168 atoms): 1,779 to 2,288 s each on 16 vCPUs (AMD EPYC, Intel Xeon).", "LAK ground state, with core levels and field gradients, in VASP, 2 runs (167 to 168 atoms): 1,043 to 1,133 s each on 16 vCPUs (AMD EPYC)."]}